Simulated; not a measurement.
{"formula": "Cs2AcPuS4", "space_group": "P2/m", "property": "relaxed structure and formation energy", "method": {"name": "r²SCAN+rVV10", "program": "dft", "known_error": "On compounds of Pa to Cm in our tests, with or without rVV10, it missed over 50 measured formation enthalpies by 0.07 to 0.08 eV per atom and 147 volumes by 2.2% on average."}, "notes": ["A learned potential took the relaxation's first steps, and DFT finished it. No distortion of lower symmetry was looked for, except any that an order of spins or orbitals brings, so the crystal may be unstable against one.", "The values with spin–orbit coupling rest on a further run, with no atom moved and the spins started along c. All the others leave it out. With Pa to Cm we haven't tested the coupling's effect on the formation energy against measurement, and it can differ much between functionals and between programs.", "The hull is built from a list of measured and predicted phases of these elements, in the same method. Most of those were relaxed by a learned potential and then loosely by DFT, which in a few left the potential's cell as it was.", "In our tests the cohesive energies of Th to Cm missed by up to 1 eV per atom.", "The density takes Pu's mass number as 244.", "A label such as Cs1 counts that element's sites, in the structure's order.", "The formation energy is relative to bcc Cs, fcc Ac, distorted δ-Pu (not its usual form, antiferromagnetic in r²SCAN+rVV10, unlike the real metal) and orthorhombic S₈.", "Our list of phases has no other structure of this formula, so none was compared.", "A partly filled 5f shell has several states in r²SCAN, and a calculation can end in one that is up to 0.1 eV per atom above the lowest, with another gap and another ranking of the magnetic orders.", "The moments on plutonium are the spins alone, without the orbital moment, which opposes the spin and is usually as large or larger. The real moments on plutonium, and their order, may be quite different, or they may vanish. With five 5f electrons plutonium's real moment is about 1 μB at most, and with six it is zero, so a larger spin here doesn't mean a larger real moment.", "Actinium and plutonium have no stable isotopes, so this crystal is radioactive.", "With spin–orbit coupling a gap in r²SCAN+rVV10 is usually too narrow, so it needn't be nearer the real one than the gap without.", "r²SCAN+rVV10 can choose the wrong magnetic order, or give one to a crystal that really has none."], "caution": "Some of these results are doubtful; see the notes after them.", "structure": {"cell": {"a": 7.462, "b": 4.332, "c": 8.408, "beta": 107.23}, "sites": [["Cs", "1a", 0, 0, 0], ["Cs", "1e", 0.5, 0.5, 0], ["Ac", "1f", 0, 0.5, 0.5], ["Pu", "1g", 0.5, 0, 0.5], ["S", "2m", 0.2441, 0, 0.6926], ["S", "2n", 0.2852, 0.5, 0.3143]], "relaxed_in": "r²SCAN+rVV10", "before_relaxation": {"source": "a calculated one from the Alexandria database", "space_group": "P2/m", "cell": {"a": 7.542, "b": 4.337, "c": 8.457, "beta": 107.18}, "sites": [["Cs", "1a", 0, 0, 0], ["Cs", "1e", 0.5, 0.5, 0], ["Ac", "1f", 0, 0.5, 0.5], ["Pu", "1g", 0.5, 0, 0.5], ["S", "2m", 0.2434, 0, 0.6903], ["S", "2n", 0.288, 0.5, 0.319]]}}, "values": {"formation_energy_eV_per_atom": -2.059, "energy_above_hull_meV_per_atom": 14, "cohesive_energy_eV_per_atom": 4.73, "band_gap_eV": 0.74, "gap_is_direct": false, "least_direct_gap_eV": 0.81, "density_g_per_cm3": 5.53, "volume_Å3_per_atom": 32.45, "magnetic_order": "ferromagnetic", "kind_of_order_is_decided_in_this_method": false, "net_moment_μB_per_formula_unit": 5.0, "formation_energy_with_spin_orbit_eV_per_atom": -2.047, "band_gap_with_spin_orbit_eV": 0.59, "dimensions_of_bonding": 3, "is_polar": false, "nearest_neighbours_Å": {"Pu–S": 2.85, "Ac–S": 2.98, "Cs–S": 3.47}, "neighbours": {"Cs1": "6 S (2 at 3.58 and 4 at 3.59 Å) [CsS₆ octahedron, angles 74 to 106°]", "Cs2": "6 S (2 at 3.47 and 4 at 3.48 Å)", "Ac": "6 S (4 at 2.98 and 2 at 2.99 Å) [AcS₆ octahedron, angles 82 to 98°]", "Pu": "6 S (2 at 2.85 and 4 at 2.87 Å) [PuS₆ octahedron, angles 82 to 98°]", "S1": "1 Pu at 2.85 Å, 2 Ac at 2.98 Å and 3 Cs (2 at 3.48 and 1 at 3.58 Å)", "S2": "2 Pu at 2.87 Å, 1 Ac at 2.99 Å and 3 Cs (1 at 3.47 and 2 at 3.59 Å)"}, "lowest_mixture_of_other_formulas": [{"formula": "CsAcS2", "space_group": "P6_3/mmc", "share_of_atoms": 0.5, "formation_energy_eV_per_atom": -2.192, "structure_is_by_analogy": true}, {"formula": "CsPuS2", "space_group": "R-3m", "share_of_atoms": 0.5, "formation_energy_eV_per_atom": -1.953, "structure_is_by_analogy": true}], "energy_above_that_mixture_meV_per_atom": 14}, "notes_on_the_results": {"notes": ["The lowest orders that were compared lie within 1 meV per magnetic atom of each other, so in this method the crystal would order only below about 10 K, if at all, unless other pairs of spins couple more strongly.", "Through its 6 S, Ac shares edges with 2 Ac and 4 Pu. Through its 6 S, Pu shares edges with 4 Ac and 2 Pu. That count leaves out Cs.", "The magnetic order is undecided, since the lowest states are too close to rank with confidence.", "The band gap is indirect, from the zone-boundary point k = (0.5, 0.5, −0.5) to the zone-boundary point k = (0, 0.5, 0.5). Both edges of the gap belong to the majority spin. The least direct gap within one spin lies at the zone-boundary point k = (0.5, 0.5, 0). r²SCAN puts the filled 5f levels of plutonium too high and the empty ones too low, so the real gap may be much wider than r²SCAN's. Here k is in the reciprocal axes of the conventional cell.", "Spin–orbit coupling changes the gap by at most a third, and on average narrows the direct gaps by under a third of the least one, so the bands are taken not to be inverted by it."]}, "run_times": {"relaxation_and_ground_state": ["The learned potential PET-OMat, first guess at the structure, which DFT may not use (8 atoms): 8 s on 4 vCPUs (AMD EPYC).", "r²SCAN+rVV10 single point, 6 runs (8 atoms, spin-polarised): from 67 s (48 k-points, light settings) to 80 s (36 k-points) on 4 vCPUs (Intel Xeon), summing to 7.2 min.", "r²SCAN+rVV10 single point, 11 runs (spin-polarised): from 20 s (16 atoms, 24 k-points, light settings) to 64 s (16 atoms, 80 k-points) on 16 vCPUs (Intel Xeon), summing to 7.0 min.", "r²SCAN+rVV10 relaxation (8 atoms, 72 k-points, spin-polarised, 5 steps): 2.0 min on 16 vCPUs (Intel Xeon).", "r²SCAN+rVV10 single point with band energies, 3 runs (8 atoms, 160 k-points, spin-polarised): from 43 s (bands at 10 k-points) to 66 s (bands at 169 k-points) on 16 vCPUs (Intel Xeon), summing to 2.8 min.", "r²SCAN+rVV10 single point with band energies (8 atoms, 50 k-points, bands at 15 k-points, spin-polarised): 1.8 min on 4 vCPUs (Intel Xeon).", "r²SCAN+rVV10+SOC single point with band energies, 2 runs (8 atoms, 50 k-points): 2.1 min (bands at 15 k-points) and 6.3 min (with a search for the band edges over many further k-points) on 16 vCPUs (Intel Xeon).", "Together these used 6.0 vCPU-hours."]}}